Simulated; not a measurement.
{"formula": "Bi2Po2S", "space_group": "R-3m", "property": "band gap", "method": {"name": "HSE06, without phonons or spin–orbit coupling, but for the values that name the coupling", "program": "dft", "known_error": "In our tests on 27 semiconductors to which it gave under 1 eV, HSE06 missed the measured gap by 0.2 eV on average."}, "notes": ["The change that spin–orbit coupling makes to the gap is from HSE06 made self-consistent with it.", "In our tests on 16 gaps under 4 eV, HSE06 with the coupling was 0.2 eV narrower than measured on average, and it can be 1 eV narrower in an ionic crystal.", "The remaining notes are on the crystal's structure and ground state.", "Nearly all the compounds of Po from which the hull is built are copies of like elements' compounds, so a missing competing phase is likelier than usual."], "caution": "Some of these results are doubtful; see the notes after them.", "structure": {"cell": {"a": 4.32, "c": 30.636}, "sites": [["Bi", "6c", 0, 0, 0.3886], ["Po", "6c", 0, 0, 0.2174], ["S", "3a", 0, 0, 0]], "relaxed_in": "r²SCAN+rVV10", "starting_structure": "a guess, made by putting other elements into another crystal's structure, with its cell estimated from like compounds, by learned potentials and a fit to DFT's volumes"}, "values": {"band_gap_eV": 0.32, "gap_type": "direct", "valence_top_at": "Γ", "conduction_bottom_at": "Γ", "least_direct_gap_eV": 0.32, "band_gap_with_spin_orbit_eV": 0.0}, "ground_state": {"method": "r²SCAN+rVV10", "program": "dft", "energy_above_hull_meV_per_atom": 0, "band_gap_eV": 0.2, "band_gap_with_spin_orbit_eV": 0.0, "magnetic_order": "none"}, "notes_on_the_results": {"notes": ["With the coupling, any gap is under 0.05 eV.", "The remaining notes are on the crystal's structure and ground state.", "Spin–orbit coupling takes the ground state's density of states at the Fermi level from 0.00 to 0.03 per eV per atom."]}, "run_times": {"this_property": ["HSE06 single point with band energies, 4 runs (5 atoms, 100 k-points, bands at 3 k-points): 20 to 44 s each on 16 vCPUs, summing to 2.2 min.", "HSE06+SOC single point with band energies (5 atoms, 100 k-points, bands at 1 k-point): 5.0 min on 16 vCPUs (Intel Xeon).", "Together these used 1.9 vCPU-hours."]}}